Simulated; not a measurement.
{"formula": "ZnSe", "space_group": "F-43m", "property": "the electronic permittivity and Born charges in a chosen functional, on the same structure", "method": {"name": "the electrons' response, starting from the crystal as relaxed in r²SCAN", "program": "our DFT code", "settings": {"functional": "r2scan"}, "run_in": "r²SCAN", "as_run": ["Our DFT code calculated the response to a field by perturbation theory in r²SCAN, on the structure from r²SCAN."], "by_quantity": ["birefringence: r²SCAN, on the structure from r²SCAN, of the electrons alone, at long wavelengths; in size", "electronic permittivity: r²SCAN, on the structure from r²SCAN", "refractive index: r²SCAN, on the structure from r²SCAN, of the electrons alone, at long wavelengths"], "in_general": "Perturbation theory in the chosen functional, with no U, gives the electrons' response to a uniform field, with local fields and exchange and correlation. The structure and magnetic order stay the ground state's, so a difference between functionals is the electrons' alone. Against about 20 crystals' measurements, the mean permittivity in PBEsol was typically 10% high, in r²SCAN 4% high and in HSE06 2% off, more at narrow gaps. Our DFT code, or in a repeat VASP, gives the permittivity and the Born charges, and our own scripts impose the crystal's symmetry and the charges' sum rule, and take square roots for the indices."}, "notes": ["Our DFT code calculated the response to a field by perturbation theory in r²SCAN, on the structure from r²SCAN."], "values": {"electronic_permittivity_in_r²SCAN": 6.41, "refractive_index_in_r²SCAN": 2.531, "birefringence_in_r²SCAN": 0}, "structure": {"cell": {"a": 5.666}, "sites": [["Zn", "4a", 0, 0, 0], ["Se", "4c", 0.25, 0.25, 0.25]], "relaxed_in": "r²SCAN", "starting_structure": "a measured one from the Crystallography Open Database"}, "notes_on_the_results": {"notes": ["Electronic permittivity ε∞, with the ions held: 6.41. Well below the gap and above the vibrations, the mean gives a refractive index of 2.531.", "Born charges in e, as means over directions: Zn +2.06, Se −2.06."]}, "run_times": {"this_calculation": ["Our DFT code, r²SCAN single point (2 atoms, 7×7×7 k-mesh): 1 s on 4 vCPUs (Intel Xeon).", "Our DFT code, r²SCAN DFPT permittivity and Born charges with their ground state (2 atoms, 7×7×7 k-mesh, 8×8×8 k-mesh for the field's response in a reduced basis): 30 s on 4 vCPUs (Intel Xeon 6975P-C).", "Together these used 2.1 vCPU-minutes."]}}